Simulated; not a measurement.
{"formula": "CuGa3As2Se2", "space_group": "P-4m2", "property": "band gap", "method": {"name": "HSE06, without phonons or spin–orbit coupling, but for the values that name the coupling", "program": "dft", "known_error": "In our tests on 80 compounds of Cu or Ag, HSE06 missed the measured gap by 0.35 eV on average, and was usually too narrow."}, "notes": ["The change that spin–orbit coupling makes to the gap is from HSE06 made self-consistent with it."], "structure": {"cell": {"a": 3.976, "c": 11.281}, "sites": [["Cu", "1a", 0, 0, 0], ["Ga", "1d", 0, 0, 0.5], ["Ga", "2f", 0.5, 0.5, 0.2484], ["As", "2g", 0, 0.5, 0.3737], ["Se", "2g", 0, 0.5, 0.8801]], "relaxed_in": "r²SCAN", "starting_structure": "a calculated one, made by putting other elements into a structure from the Materials Project or the Crystallography Open Database and relaxing it with the learned potential PET-OMat"}, "values": {"band_gap_eV": 0.97, "gap_type": "direct", "valence_top_at": "Γ", "conduction_bottom_at": "Γ", "least_direct_gap_eV": 0.97, "band_gap_with_spin_orbit_eV": 0.89, "least_direct_gap_with_spin_orbit_eV": 0.89}, "ground_state": {"method": "r²SCAN", "program": "dft", "energy_above_hull_meV_per_atom": 9, "band_gap_eV": 0.3, "magnetic_order": "none"}, "run_times": {"this_property": ["HSE06 single point with band energies, 2 runs (8 atoms, 147 k-points): 46 s (bands at 2 k-points) and 67 s (bands at 5 k-points) on 16 vCPUs (AMD EPYC).", "HSE06 single point (8 atoms, 147 k-points): 30 s on 16 vCPUs (AMD EPYC).", "r²SCAN+SOC single point with band energies (8 atoms, 100 k-points, with a search for the band edges): 61 s on 16 vCPUs (AMD EPYC).", "HSE06+SOC single point (8 atoms, 147 k-points): 4.3 min on 16 vCPUs (AMD EPYC).", "HSE06+SOC single point with band energies (8 atoms, 147 k-points, bands at 5 k-points): 11 min on 32 vCPUs (Intel Xeon).", "Together these used 8.0 vCPU-hours."]}}